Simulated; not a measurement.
{"formula": "BaNi2S3", "space_group": "P4_12_12", "property": "electric field gradients and quadrupole couplings", "method": {"name": "r²SCAN", "program": "our DFT code", "known_error": "In our tests on 74 crystals, 83 quadrupole couplings of various elements lay typically 10% from the measured ones, and within 25% four times in five, though small ones can be far off."}, "notes": ["The gradients are for atoms at rest. Vzz is the tensor's principal value of largest size. A coupling is the size of eQVzz/h, for the isotope's tabulated quadrupole moment Q (Stone, IAEA, INDC(NDS)-0833, 2021). A site's number counts its element's sites in the structure's order.", "The gradient at Ni is less sure than the known error says. In our repeats of gradients over 0.3 × 10²¹ V/m² that passed our other checks, our DFT code's and VASP's sizes differed by over a quarter at 17 of 48 sites of Ni and 12 of 44 of Ir, against 4% of all others."], "values": {"sites": {"Ba": {"Vzz_1e21_V_per_m2": 3.04, "asymmetry": 0.41, "isotope": "137Ba", "quadrupole_coupling_size_MHz": 17.4, "highest_NQR_line_MHz": 8.92}, "Ni": {"Vzz_1e21_V_per_m2": -9.89, "asymmetry": 0.69, "isotope": "61Ni", "quadrupole_coupling_size_MHz": 38.7, "highest_NQR_line_MHz": 20.8}, "S1": {"Vzz_1e21_V_per_m2": 3.98, "asymmetry": 0.18, "Vzz_axis": "along c", "isotope": "33S", "quadrupole_coupling_size_MHz": 6.67, "highest_NQR_line_MHz": 3.35}, "S2": {"Vzz_1e21_V_per_m2": -6.06, "asymmetry": 0.16, "Vzz_axis": "at 86° to its shortest bond (to Ni)", "isotope": "33S", "quadrupole_coupling_size_MHz": 10.2, "highest_NQR_line_MHz": 5.11}}}, "structure": {"cell": {"a": 6.503, "c": 11.927}, "sites": [["Ba", "4a", 0.1742, 0.1742, 0], ["Ni", "8b", 0.0096, 0.2522, 0.3749], ["S", "4a", 0.7407, 0.7407, 0], ["S", "8b", 0.1697, 0.2586, 0.7396]], "relaxed_in": "r²SCAN", "starting_structure": "a guess, made by putting other elements into another crystal's structure, and relaxing or resizing it with learned potentials"}, "ground_state": {"method": "r²SCAN", "program": "our DFT code", "energy_above_hull_meV_per_atom": 36, "magnetic_order": "none"}, "notes_on_the_results": {"notes": ["By Löwdin's projections, S1's p orbital along the axis of Vzz holds 1.45 electrons, and the two across it 1.56 each on average; S2's p orbital along the axis of Vzz holds 1.71 electrons, and the two across it 1.52 each on average. These counts move charge from anions to cations, so they compare only between sites with like neighbours, and to about 0.03 electron. In our tests an imbalance of under 0.2 electron followed the gradient poorly.", "The remaining notes are on the crystal's structure and ground state.", "At its size, the gap in r²SCAN is typically 20 to 40% too narrow, by our tests, and can be under half the real one."]}, "run_times": {"this_property": ["Our DFT code, r²SCAN single point with electric field gradients (24 atoms, 72 k-points): 54 s on 4 vCPUs (Intel Xeon).", "Our DFT code, r²SCAN single point (24 atoms, 72 k-points): 33 s on 4 vCPUs (AMD EPYC).", "Together these used 5.8 vCPU-minutes."]}}